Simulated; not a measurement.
{"formula": "Ba2ReO5", "space_group": "Pnma", "property": "effective masses", "method": {"name": "r²SCAN without spin–orbit coupling or phonons, as the bare bands' conductivity masses, averaged over each edge's carriers at 300 K", "program": "The DFT code and BoltzTraP2 26.3.1", "known_error": "We have no test on magnets or on bands as narrow as its electrons', whose masses depend strongly on the functional, and whose real carriers often hop as small polarons."}, "notes": ["A carrier's mass is the harmonic mean over directions.", "The distance to the next band is the least at one k-point, among the states within 0.1 eV of the edge.", "Spin–orbit coupling on its heavy atoms can change the masses markedly.", "The moments are held in their order, which a real crystal may have lost at 300 K. Another order, even of nearly the same energy, can halve or double a heavy mass.", "Values are capped at 50 mₑ. A heavier mass is only rough, and the interpolation's noise can make it far too light.", "Coordinates of k are in the reciprocal axes of the conventional cell.", "The remaining notes are on the crystal's structure and ground state.", "The magnetic orders were compared without spin–orbit coupling, which is strong on Re, and can change which is lowest.", "r²SCAN can choose the wrong magnetic order, or give one to a crystal that really has none."], "caution": "Some of these results are doubtful; see the notes after them.", "values": {"electron_mass_mₑ": 3.4, "electron_masses_by_direction_mₑ": {"along c": 2.6, "along a": 3.4, "along b": 5.2}, "electron_density_of_states_mass_mₑ": 3.5, "effective_density_of_conduction_states_at_300_K_per_cm3": 1.6e+20, "conduction_bottom_at": "zone-boundary point k = (0, 0.5, 0.5)", "distance_to_the_next_conduction_band_of_its_spin_eV": 0.1, "hole_mass_mₑ": 2.2, "hole_masses_by_direction_mₑ": {"along b": 0.85, "along a": 5.6, "along c": "over 50"}, "hole_density_of_states_mass_mₑ": 5.6, "effective_density_of_valence_states_at_300_K_per_cm3": 3.3e+20, "valence_top_at": "near k = (0.42, 0.5, 0.46)", "distance_to_the_next_valence_band_of_its_spin_eV": 0.0}, "structure": {"cell": {"a": 7.31, "b": 5.817, "c": 11.452}, "sites": [["Ba", "4c", 0.0315, 0.25, 0.2106], ["Ba", "4c", 0.3313, 0.25, 0.9224], ["Re", "4c", 0.3261, 0.25, 0.5646], ["O", "4a", 0, 0, 0], ["O", "4c", 0.226, 0.25, 0.4123], ["O", "4c", 0.4765, 0.25, 0.69], ["O", "8d", 0.1702, 0.0139, 0.6167]], "relaxed_in": "r²SCAN", "starting_structure": "a measured one from the Crystallography Open Database"}, "ground_state": {"method": "r²SCAN", "program": "dft", "energy_above_hull_meV_per_atom": 0, "magnetic_order": "antiferromagnetic"}, "notes_on_the_results": {"notes": ["Holes, whose edge lies at a point near k = (0.42, 0.5, 0.46): 0.85 mₑ along b, 5.64 along a and 750 along c, with a harmonic mean of 2.21. Their density-of-states mass, with all bands and valleys, is 5.56 mₑ. At the edge's own wavevector, the next band of its spin lies 0.02 eV lower. Among the states within 0.1 eV of the edge, that vertical distance falls to zero.", "The gap of these bands, 0.13 eV, is well under HSE06's, 1.34, but HSE06 can overstate the gaps of such compounds, so either may be the nearer.", "The real crystal may be a metal, without these band edges.", "The remaining notes are on the crystal's structure and ground state.", "Against the structure on which the magnetic orders were first compared, the lowest one's relaxation strains the crystal by up to 2.0% and shifts atoms by up to 0.07 Å.", "Without a U, the gap in r²SCAN of a compound with moments on an open d shell can be several times too narrow."]}, "run_times": {"this_property": ["r²SCAN single point with band energies, 6 runs (32 atoms, 80 k-points, spin-polarised): from 47 s (bands at 1 k-point) to 5.3 min (bands at 320 k-points) on 16 vCPUs (AMD EPYC), summing to 19 min.", "BoltzTraP2, band interpolation and Boltzmann transport (32 atoms, 12 bands, 392 irreducible k-points): 4 s on 4 vCPUs (Intel Xeon).", "Together these used 5.0 vCPU-hours."]}}